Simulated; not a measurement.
{"formula": "Mg3Al2Si3O12", "space_group": "Ia-3d", "property": "the elastic constants, and the bulk, shear and Young's moduli, in HSE06+D3", "method": {"name": "small strains in HSE06, starting from the crystal as relaxed in HSE06+D3", "program": "dft", "run_in": "HSE06+D3", "as_run": ["The DFT code strained the relaxed crystal in HSE06+D3. Its stresses are corrected for a coarse k-mesh by runs of r²SCAN+rVV10."], "in_general": "The crystal is relaxed in HSE06, with D3 dispersion if its ground state is in HSE06+D3 or has layers, chains or molecules, and strained slightly along each independent direction, in its magnetic order. Each cell's atoms are relaxed on a coarse k-mesh, and r²SCAN's change of stress on a fine one corrects for that, except in magnetic, correlated or nearly gapless insulators. The moduli are Hill's means at 0 K. The DFT code relaxes the crystal and each strained cell's atoms, and gives the stresses. Our own scripts combine them and fit the constants."}, "notes": ["The DFT code strained the relaxed crystal in HSE06+D3. Its stresses are corrected for a coarse k-mesh by runs of r²SCAN+rVV10."], "values": {"bulk_modulus_in_HSE06+D3_in_GPa": 183, "shear_modulus_in_HSE06+D3_in_GPa": 98, "Young's_modulus_in_HSE06+D3_in_GPa": 250}, "structure": {"cell": {"a": 11.353}, "sites": [["Mg", "24c", 0.125, 0, 0.25], ["Al", "16a", 0, 0, 0], ["Si", "24d", 0.375, 0, 0.25], ["O", "96h", 0.0328, 0.5515, 0.3468]], "relaxed_in": "HSE06+D3", "starting_structure": "a measured one from the Crystallography Open Database"}, "notes_on_the_results": {"notes": ["Elastic constants in GPa (atoms relaxed under strains of about 1%): C₁₁ = 315, C₁₂ = 117, C₄₄ = 97.7.", "A polycrystal, by Hill's mean: bulk modulus 183 GPa, shear modulus 98.3 GPa, Young's modulus 250 GPa, Poisson's ratio 0.27.", "Held at the hybrid's lattice and not its own, and with its atoms relaxed, r²SCAN+rVV10 gives a bulk modulus of 194 GPa and a shear modulus of 101 GPa."]}, "run_times": {"this_calculation": ["r²SCAN+rVV10 relaxation in a fixed cell for the elastic constants, 3 runs (80 atoms, 3×3×3 k-mesh): from 41 s (4 steps) to 74 s (5 steps) on 16 vCPUs, summing to 3.0 min.", "HSE06+D3 relaxation in a fixed cell for the elastic constants, 2 runs (80 atoms, 2 k-points, 4 steps): 17 to 28 s each on 16 vCPUs (AMD EPYC).", "r²SCAN+rVV10 single point for the elastic constants, 2 runs (80 atoms, 2 k-points): 10 s each on 4 vCPUs (AMD EPYC).", "r²SCAN+rVV10 single point for the elastic constants, 2 runs (80 atoms, 3×3×3 k-mesh): 11 to 27 s each on 16 vCPUs.", "Together these used 71 vCPU-minutes."]}}